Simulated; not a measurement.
{"formula": "V2WS6", "space_group": "C2/m", "property": "electric field gradients and quadrupole couplings", "method": {"name": "r²SCAN+rVV10", "program": "dft", "known_error": "In our tests on 74 crystals, none a known magnet or with a U, 83 quadrupole couplings lay typically 10% from the measured ones, but small ones can be far off, and in four salts with nearly degenerate d orbitals Fe's Mössbauer splittings were mostly 1.6 to 3 times too large."}, "notes": ["The gradients are for atoms at rest. Vzz is the tensor's principal value of largest size. A coupling is the size of eQVzz/h, for the isotope's tabulated quadrupole moment Q (Stone, IAEA, INDC(NDS)-0833, 2021). A site's number counts its element's sites in the structure's order.", "Spin–orbit coupling is left out, which can move the gradients at and beside W. In our tests it moved some heavy elements' by next to nothing, and Bi's in Bi₂Se₃ by over half.", "We haven't compared a gradient at W with measurement, so the known error doesn't cover it.", "The gradients are those of the magnetic state, whose order, uneven filling of the orbitals or slight distortion can give a site a gradient or an asymmetry that the structure's symmetry forbids. Where it makes a site's atoms differ, the largest is given. An NQR line leaves out the hyperfine field of that order, which would split it.", "The remaining notes are on the crystal's structure and ground state.", "Without a U, r²SCAN+rVV10 can turn an insulating sulfide or selenide with moments into a metal, as r²SCAN did GaV₄S₈ in our tests, though most such metals had no gap in HSE06 either.", "r²SCAN+rVV10 can give a metal moments that are too large, or that the real one lacks, and can choose the wrong order."], "caution": "Some of these results are doubtful; see the notes after them.", "values": {"sites": {"V": {"Vzz_1e21_V_per_m2": -4.42, "asymmetry": 0.26, "Vzz_axis": "at 40° to its shortest bond (to S)", "isotope": "51V", "quadrupole_coupling_size_MHz": 5.56, "highest_NQR_line_MHz": 1.18}, "W": {"Vzz_1e21_V_per_m2": -22.3, "asymmetry": 0.36}, "S1": {"Vzz_1e21_V_per_m2": -4.27, "asymmetry": 0.33, "isotope": "33S", "quadrupole_coupling_size_MHz": 7.17, "highest_NQR_line_MHz": 3.65}, "S2": {"Vzz_1e21_V_per_m2": -4.31, "asymmetry": 0.86, "isotope": "33S", "quadrupole_coupling_size_MHz": 7.24, "highest_NQR_line_MHz": 4.04}, "S3": {"Vzz_1e21_V_per_m2": -4.25, "asymmetry": 0.26, "isotope": "33S", "quadrupole_coupling_size_MHz": 7.13, "highest_NQR_line_MHz": 3.61}}}, "structure": {"cell": {"a": 15.249, "b": 3.202, "c": 7.059, "beta": 110.01}, "sites": [["V", "4i", 0.3432, 0, 0.6894], ["W", "2a", 0, 0, 0], ["S", "4i", 0.1673, 0, 0.0799], ["S", "4i", 0.1734, 0, 0.5682], ["S", "4i", 0.5013, 0, 0.7452]], "relaxed_in": "r²SCAN+rVV10", "starting_structure": "a calculated one from the Alexandria database"}, "ground_state": {"method": "r²SCAN+rVV10", "program": "dft", "energy_above_hull_meV_per_atom": 117, "magnetic_order": "antiferromagnetic"}, "notes_on_the_results": {"notes": ["By Löwdin's projections, V's d orbitals hold 3.76 electrons, and dxy + dx²−y² − (dxz + dyz)/2 − dz² is −0.17, with z along the axis of Vzz. These counts move charge from anions to cations, so they compare only between sites with like neighbours, and to about 0.03 electron. A positive imbalance makes Vzz more positive, but uneven p orbitals, which aren't counted, often outweigh it.", "At W, S1, S2 and S3, a coarser mesh of k-points may change the gradient by up to a quarter, or by 0.04 × 10²¹ V/m² where it is small.", "Where the asymmetry is near 1, Vzz's sign and axis say little."]}, "run_times": {"this_property": ["r²SCAN+rVV10 single point with electric field gradients, 2 runs (18 atoms, spin-polarised): 56 s (324 k-points) and 2.2 min (588 k-points) on 16 vCPUs.", "r²SCAN+rVV10 single point (18 atoms, 324 k-points, spin-polarised): 1.9 min on 16 vCPUs (Intel Xeon).", "Together these used 81 vCPU-minutes."]}}